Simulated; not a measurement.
{"formula": "C13H10BrNO2", "space_group": "P-1", "property": "Bader charges", "method": {"name": "r²SCAN+rVV10, with Bader's analysis of the density", "program": "our DFT code", "known_error": "In our tests on over 100 crystals, our DFT code's and VASP's mean charges of an element differed by 0.01 e in the median, and by about 0.3 e at most, in perchlorates, where our DFT code's match a calculation with all the electrons."}, "notes": ["Sites are numbered by element in the order of the structure's list, and are given only where an element's atoms differ by 0.05 e or more.", "A Bader charge is not an oxidation state: in a salt it's usually smaller, and in an alloy it also counts how the atoms share the space.", "Our own script averages the atoms' charges, and gives any maximum of the density on a bond between two like atoms of a non-metal or metalloid to those atoms.", "The remaining notes are on the crystal's structure and ground state.", "In a crystal of molecules, the gap in r²SCAN+rVV10 was typically 35 to 45% narrower than by G₀W₀ in our tests."], "values": {"mean_charges_e": {"C": 0.16, "H": 0.18, "O": -1.21, "N": -1.34, "Br": -0.1}, "charges_of_unlike_sites_e": {"C1": 0.01, "C2": -0.04, "C3": 0.56, "C4": 0.59, "C5": 0.68, "C6": 0.42, "C7": 0.0, "C8": -0.12, "C9": -0.02, "C10": -0.02, "C11": 0.01, "C12": -0.04, "C13": -0.01, "H1": 0.09, "H2": 0.09, "H3": 0.07, "H4": 0.07, "H5": 0.63, "H6": 0.63, "H7": 0.06, "H8": 0.07, "H9": 0.07, "H10": 0.06}, "mean_basin_volumes_Å3": {"C": 10.0, "H": 5.6, "O": 15.7, "N": 15.0, "Br": 38.1}}, "structure": {"cell": {"a": 5.925, "b": 8.572, "c": 11.539, "alpha": 88.75, "beta": 82.79, "gamma": 72.68}, "sites": [["C", "2i", 0.0323, 0.0859, 0.1799], ["C", "2i", 0.0567, 0.9318, 0.2264], ["C", "2i", 0.0669, 0.7216, 0.5384], ["C", "2i", 0.0846, 0.5822, 0.6067], ["C", "2i", 0.1074, 0.5873, 0.2647], ["C", "2i", 0.1075, 0.1515, 0.7899], ["C", "2i", 0.1218, 0.439, 0.3279], ["C", "2i", 0.1557, 0.8446, 0.8836], ["C", "2i", 0.1515, 0.1595, 0.4606], ["C", "2i", 0.2982, 0.0773, 0.8522], ["C", "2i", 0.3219, 0.9245, 0.9003], ["C", "2i", 0.3412, 0.3174, 0.329], ["C", "2i", 0.3546, 0.1779, 0.3934], ["H", "2i", 0.1555, 0.152, 0.1957], ["H", "2i", 0.1961, 0.8794, 0.2808], ["H", "2i", 0.1603, 0.0513, 0.5123], ["H", "2i", 0.2737, 0.6039, 0.2212], ["H", "2i", 0.2685, 0.3797, 0.6602], ["H", "2i", 0.3999, 0.6484, 0.4781], ["H", "2i", 0.4278, 0.141, 0.8622], ["H", "2i", 0.4705, 0.8667, 0.9479], ["H", "2i", 0.4983, 0.3364, 0.2794], ["H", "2i", 0.4771, 0.9169, 0.607], ["O", "2i", 0.2598, 0.7409, 0.4705], ["O", "2i", 0.2989, 0.4705, 0.6064], ["N", "2i", 0.0952, 0.3029, 0.7398], ["Br", "2i", 0.1936, 0.6304, 0.9423]], "relaxed_in": "r²SCAN+rVV10", "starting_structure": "a measured one from the Crystallography Open Database"}, "ground_state": {"method": "r²SCAN+rVV10", "program": "our DFT code", "energy_above_hull_meV_per_atom": 267, "magnetic_order": "none"}, "notes_on_the_results": {"notes": ["The basins leave out 2% of the cell, where the density is under 0.001 electrons per bohr³."]}, "run_times": {"this_property": ["Our DFT code, r²SCAN+rVV10 single point with Bader charges (54 atoms, 100 k-points): 39 s on 16 vCPUs (Intel Xeon)."]}}